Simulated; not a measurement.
{"formula": "Cu3VS4", "space_group": "P-43m", "property": "the gap in a hybrid whose share of exact exchange follows the crystal's screening", "method": {"name": "a dielectric-dependent hybrid, starting from the crystal as relaxed in r²SCAN", "program": "dft", "run_in": "DD-r²SCANH with spin–orbit coupling", "in_general": "DD-r²SCANH is r²SCAN with a share 1/ε∞ of exact exchange at every range. Elements beyond Ni bring spin–orbit coupling, except beside some lanthanides. Zero-point motion, narrowing wide gaps by up to 1 eV, is omitted. Allowing for both, over 39 solids (Riemelmoser et al., 2026, Nat. Commun. 17, 8323) its mean error was 0.1 eV for gaps under 4.5 eV and 0.4 above. HSE06 rivals it only below 2 eV. The DFT code gives the permittivity and the levels, and our own scripts find the band edges among them.", "caveats": ["This hybrid has no fitted number, but its authors chose r²SCAN as its base by agreement with measured band gaps, and this crystal may have been among those compared."]}, "notes": ["The DFT code calculated the crystal as relaxed in r²SCAN, with no atom moved, in the dielectric-dependent hybrid DD-r²SCANH, which here is r²SCAN with 14.6% exact exchange at every range.", "That share is the inverse of the electronic permittivity, which by perturbation theory in r²SCAN is 6.83."], "values": {"band_gap_by_DD-r²SCANH_in_eV": 2.14, "excess_of_the_least_direct_gap_over_the_band_gap_by_DD-r²SCANH_in_eV": 0.37, "electronic_permittivity_by_r²SCAN": 6.83}, "structure": {"cell": {"a": 5.377}, "sites": [["Cu", "3c", 0, 0.5, 0.5], ["V", "1b", 0.5, 0.5, 0.5], ["S", "4e", 0.2634, 0.2634, 0.2634]], "relaxed_in": "r²SCAN", "starting_structure": "a measured one from the Crystallography Open Database"}, "notes_on_the_results": {"notes": ["Band gap in DD-r²SCANH, with spin–orbit coupling: 2.14 eV, indirect, from R to X. The least direct gap is 2.51 eV, at a point near k = (0.5, 0.5, 0.16). Without the coupling the band gap is 2.17 eV. Here k is in the reciprocal axes of the conventional cell."]}, "run_times": {"this_calculation": ["r²SCAN DFPT permittivity and Born charges with their ground state (8 atoms, 5×5×5 k-mesh, 6×6×6 k-mesh for the field's response in a reduced basis): 2.0 min on 4 vCPUs (Intel Xeon).", "r²SCAN-based global hybrid single point with band energies (8 atoms, 5×5×5 k-mesh, bands at 5 k-points): 40 s on 16 vCPUs (AMD EPYC).", "r²SCAN+SOC single point with band energies (8 atoms, 54 k-points, with a search for the band edges over many further k-points): 33 s on 16 vCPUs (AMD EPYC).", "r²SCAN-based global hybrid+SOC single point with band energies (8 atoms, 5×5×5 k-mesh, bands at 3 k-points): 6.0 min on 16 vCPUs (Intel Xeon).", "Together these used 2.1 vCPU-hours."]}}